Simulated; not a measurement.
{"formula": "BaAg8Zn4", "space_group": "I4/mmm", "property": "relaxed structure and formation energy", "method": {"name": "r²SCAN", "program": "dft", "known_error": "On alloys and other crystals with few anions or none in our tests, it missed measured formation enthalpies by 0.05 eV per atom and volumes by 1.5% on average. Its competing phases and elements may have used any of our builds. Put on one zero, their energies agreed within 0.13 meV per atom in nine of ten, but about one magnetic run in fifty ended in another state."}, "notes": ["A learned potential took the relaxation's first steps, and DFT finished it. No distortion of lower symmetry was looked for, except any that an order of spins or orbitals brings, so the crystal may be unstable against one.", "The hull is built from a list of measured and predicted phases of these elements, in the same method. Most of those were relaxed by a learned potential and then loosely by DFT, which in a few left the potential's cell as it was.", "In our tests the cohesive energies of 22 transition metals missed by 0.4 eV per atom on average, and a compound carries its elements' errors in proportion.", "The states at the Fermi level are averaged over about 0.1 eV.", "A label such as Ag1 counts that element's sites, in the structure's order.", "The formation energy is relative to bcc Ba, fcc Ag and hcp Zn.", "Our list of phases has no other structure of this formula, so none was compared."], "values": {"formation_energy_eV_per_atom": -0.102, "energy_above_hull_meV_per_atom": 27, "cohesive_energy_eV_per_atom": 2.48, "band_gap_eV": 0.0, "states_at_fermi_level_per_eV_per_atom": 0.38, "unenhanced_sommerfeld_coefficient_mJ_per_K2_per_mol_of_atoms": 0.89, "density_g_per_cm3": 8.75, "volume_Å3_per_atom": 18.42, "magnetic_order": "none", "dimensions_of_bonding": 3, "is_polar": false, "nearest_neighbours_Å": {"Zn–Zn": 2.63, "Ag–Zn": 2.73, "Ag–Ag": 2.82, "Ba–Ag": 3.36}, "neighbours": {"Ba": "12 Ag (4 at 3.36 and 8 at 3.42 Å) and 8 Zn at 3.62 Å", "Ag1": "9 Ag (5 at 2.82 to 2.94 and 4 at 3.30 Å), 4 Zn at 2.89 Å and 1 Ba at 3.36 Å", "Ag2": "4 Zn at 2.73 Å, 6 Ag (2 at 2.88, 2 at 2.94 and 2 at 3.10 Å) and 2 Ba at 3.42 Å [distorted icosahedron]", "Zn": "2 Zn at 2.63 Å, 8 Ag (4 at 2.73 and 4 at 2.89 Å) and 2 Ba at 3.62 Å [icosahedron]"}, "lowest_mixture_of_other_formulas": [{"formula": "BaAg13", "space_group": "Fm-3c", "share_of_atoms": 0.494, "formation_energy_eV_per_atom": -0.075, "structure_is_by_analogy": true}, {"formula": "BaAg4Zn9", "space_group": "I4/mcm", "share_of_atoms": 0.449, "formation_energy_eV_per_atom": -0.174, "structure_is_from": "Alexandria"}, {"formula": "BaAg3Zn2", "space_group": "Cmcm", "share_of_atoms": 0.058, "formation_energy_eV_per_atom": -0.225, "structure_is_from": "OQMD"}], "energy_above_that_mixture_meV_per_atom": 27}, "structure": {"cell": {"a": 9.538, "c": 5.263}, "sites": [["Ba", "2a", 0, 0, 0], ["Ag", "8i", 0.3522, 0, 0], ["Ag", "8j", 0.2702, 0.5, 0], ["Zn", "8f", 0.25, 0.25, 0.25]], "relaxed_in": "r²SCAN", "before_relaxation": {"source": "a calculated one from the Alexandria database", "space_group": "I4/mmm", "cell": {"a": 9.597, "c": 5.389}, "sites": [["Ba", "2a", 0, 0, 0], ["Ag", "8i", 0.3515, 0, 0], ["Ag", "8j", 0.2728, 0.5, 0], ["Zn", "8f", 0.25, 0.25, 0.25]]}}, "notes_on_the_results": {"notes": ["The relaxed crystal is itself among the listed phases, one from Alexandria.", "No lower state came from starting with parallel spins."]}, "run_times": {"relaxation_and_ground_state": ["The learned potential PET-MAD, first guess at the structure, which DFT may not use (13 atoms): 13 s on 4 vCPUs (AMD EPYC).", "r²SCAN single point, 5 runs (13 atoms): from 14 s (45 k-points, spin-polarised) to 27 s (360 k-points) on 4 vCPUs (AMD EPYC), summing to 1.7 min.", "r²SCAN relaxation (13 atoms, 160 k-points, 5 steps): 11 s on 16 vCPUs (AMD EPYC).", "r²SCAN single point with band energies (13 atoms, 180 k-points, bands at 129 k-points): 20 s on 16 vCPUs (AMD EPYC).", "Together these used 16 vCPU-minutes."]}}